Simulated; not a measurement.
{"formula": "C13H12O5", "space_group": "P2_1", "property": "orbital make-up of the electronic states", "method": {"name": "r²SCAN+rVV10, with Löwdin's projections of the states", "program": "our DFT code", "known_error": "In our tests on 61 crystals, our DFT code and VASP agreed within 0.05 eV on a centre and 1 point on a share nine times in ten, but another choice of orbitals often changes a share by 10 to 60% of itself, and typically moves a centre by 0.1 eV, or by 0.3 for an early metal's d and 0.7 for a metal's p."}, "notes": ["Our DFT code projects the states on free atoms' orbitals, made orthogonal by Löwdin's method, and our own script averages over energy, so counts and shares are approximate.", "A shell's centre is the mean energy of the middle 80% of its filled states, over all its element's atoms, and its marks are the means around their 10% and 90% points. Its count includes its share of the bonds, so a formally empty shell has one too.", "What a shell has below the lowest energy that is counted, as in the 2s bands of N, O and F, is left out, so its count can be short.", "Energies are from the valence-band top, and states are counted down to −12 eV. A shell may have gaps between its marks, so its centre is a mean and needn't be a level. Weight in a distant band can pull a mark far out, and the centre too.", "The shares of the highest filled and the lowest empty state are means over any states that are degenerate with them. Those within 0.3 eV can differ, since a flatter band nearby can outweigh that state.", "The rest of the states lies in shells that aren't named, such as most elements' outer s, or in no orbital, as between the atoms.", "The remaining notes are on the crystal's structure and ground state.", "In a crystal of molecules, the gap in r²SCAN+rVV10 was typically 35 to 45% narrower than by G₀W₀ in our tests."], "structure": {"cell": {"a": 6.799, "b": 7.984, "c": 10.517, "beta": 102.34}, "sites": [["C", "2a", 0.0229, 0.0048, 0.3151], ["C", "2a", 0.0715, 0.7804, 0.0265], ["C", "2a", 0.0934, 0.8634, 0.1441], ["C", "2a", 0.0771, 0.6024, 0.5955], ["C", "2a", 0.0681, 0.422, 0.8048], ["C", "2a", 0.1251, 0.2583, 0.0427], ["C", "2a", 0.1833, 0.0126, 0.7626], ["C", "2a", 0.2042, 0.7397, 0.6742], ["C", "2a", 0.2249, 0.9915, 0.326], ["C", "2a", 0.2127, 0.5, 0.5276], ["C", "2a", 0.2649, 0.3955, 0.875], ["C", "2a", 0.2901, 0.3141, 0.9939], ["C", "2a", 0.3768, 0.5086, 0.3524], ["H", "2a", 0.0374, 0.1634, 0.4789], ["H", "2a", 0.073, 0.0534, 0.8171], ["H", "2a", 0.2, 0.7356, 0.9905], ["H", "2a", 0.152, 0.1971, 0.1366], ["H", "2a", 0.3212, 0.9719, 0.8281], ["H", "2a", 0.2145, 0.1128, 0.6996], ["H", "2a", 0.2903, 0.4066, 0.2987], ["H", "2a", 0.3509, 0.0416, 0.3955], ["H", "2a", 0.3931, 0.4372, 0.8375], ["H", "2a", 0.4112, 0.6045, 0.2873], ["H", "2a", 0.4398, 0.2915, 0.0518], ["H", "2a", 0.4865, 0.9575, 0.5871], ["O", "2a", 0.0919, 0.8745, 0.682], ["O", "2a", 0.2725, 0.9045, 0.2249], ["O", "2a", 0.2579, 0.5914, 0.4316], ["O", "2a", 0.2731, 0.3596, 0.5557], ["O", "2a", 0.38, 0.724, 0.726]], "relaxed_in": "r²SCAN+rVV10", "starting_structure": "a measured one from the Crystallography Open Database"}, "values": {"filled_shells": {"C 2p": {"electrons_per_atom": 2.6, "centre_eV": -5.08, "lower_mark_eV": -9.1, "upper_mark_eV": -1.1}, "H 1s": {"electrons_per_atom": 0.7, "centre_eV": -5.54, "lower_mark_eV": -9.3, "upper_mark_eV": -2.8}, "O 2p": {"electrons_per_atom": 4.3, "centre_eV": -4.43, "lower_mark_eV": -8.1, "upper_mark_eV": -1.5}}, "shares_within_0.3_eV_of_the_valence_band_top_percent": {"C 2p": 89, "O 2p": 9, "the rest": 2}, "shares_within_0.3_eV_of_the_conduction_band_bottom_percent": {"C 2p": 81, "O 2p": 12, "H 1s": 1, "the rest": 6}, "shares_of_the_highest_filled_state_percent": {"C 2p": 91, "O 2p": 7, "the rest": 2}, "shares_of_the_lowest_empty_state_percent": {"C 2p": 79, "O 2p": 13, "H 1s": 2, "the rest": 6}}, "ground_state": {"method": "r²SCAN+rVV10", "program": "our DFT code", "energy_above_hull_meV_per_atom": 240, "magnetic_order": "none"}, "notes_on_the_results": {"notes": ["The remaining notes are on the crystal's structure and ground state.", "Its volume ends 6% smaller than in the measured structure from which it began. The calculation leaves out thermal and zero-point expansion."]}, "run_times": {"this_property": ["Our DFT code, r²SCAN+rVV10 single point with density of states (60 atoms, 48 k-points, 378-point k-mesh for the density of states): 4.2 min on 16 vCPUs (Intel Xeon)."]}}